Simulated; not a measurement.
{"formula": "Ti6MnAl2", "space_group": "P-62m", "property": "altermagnetism and spin splitting", "method": {"name": "r²SCAN", "program": "dft", "known_error": "Its classing of a given order agreed with a second analysis for all 137 antiferromagnets in our tests, so it is as sure as the calculated order and structure."}, "notes": ["The remaining notes are on the crystal's structure and ground state.", "r²SCAN can give a metal moments that are too large, or that the real one lacks, and can choose the wrong order."], "caution": "The crystal's structure or ground state is in some doubt; see the notes after the results.", "values": {"is_altermagnet": false, "largest_spin_moment_within_a_sphere_μB": 2.22}, "structure": {"cell": {"a": 7.492, "c": 3.05}, "sites": [["Ti", "3f", 0.3741, 0, 0], ["Ti", "3g", 0.7366, 0, 0.5], ["Mn", "1a", 0, 0, 0], ["Al", "2d", "1/3", "2/3", 0.5]], "relaxed_in": "r²SCAN", "starting_structure": "a calculated one from the Alexandria database"}, "ground_state": {"method": "r²SCAN", "program": "dft", "energy_above_hull_meV_per_atom": 83, "magnetic_order": "antiferromagnetic"}, "notes_on_the_results": {"notes": ["In the calculated order, spins are opposed in all of the Mn–Mn pairs at 3.05 Å. The real crystal's pattern can be another.", "It isn't an altermagnet, since a translation takes one spin's atoms to the other's, which makes the two spins' bands the same at every k-point. None of the orders that were searched is one.", "The remaining notes are on the crystal's structure and ground state.", "A non-collinear magnetic order, of which none was calculated, is likely to be lower.", "In its magnetic order, a distortion shifts atoms by up to 0.01 Å, which is averaged out in the structure that is given."]}}